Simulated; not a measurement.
{"formula": "La2Ni3RhAs4", "space_group": "P-4m2", "property": "electric field gradients and quadrupole couplings", "method": {"name": "r²SCAN", "program": "our DFT code", "known_error": "In our tests on 74 crystals, none a known magnet or with a U, 83 quadrupole couplings lay typically 10% from the measured ones, but small ones can be far off, and in four salts with nearly degenerate d orbitals Fe's Mössbauer splittings were mostly 1.6 to 3 times too large."}, "notes": ["The gradients are for atoms at rest. Vzz is the tensor's principal value of largest size. A coupling is the size of eQVzz/h, for the isotope's tabulated quadrupole moment Q (Stone, IAEA, INDC(NDS)-0833, 2021). A site's number counts its element's sites in the structure's order.", "The gradients are those of the magnetic state, whose order, uneven filling of the orbitals or slight distortion can give a site a gradient or an asymmetry that the structure's symmetry forbids. Where it makes a site's atoms differ, the largest is given. An NQR line leaves out the hyperfine field of that order, which would split it.", "The remaining notes are on the crystal's structure and ground state.", "r²SCAN can give a metal moments that are too large, or that the real one lacks, and can choose the wrong order."], "caution": "Some of these results are doubtful; see the notes after them.", "structure": {"cell": {"a": 4.26, "c": 9.62}, "sites": [["La", "2g", 0, 0.5, 0.2533], ["Ni", "1a", 0, 0, 0], ["Ni", "2g", 0, 0.5, 0.6123], ["Rh", "1b", 0.5, 0.5, 0], ["As", "1c", 0.5, 0.5, 0.5], ["As", "1d", 0, 0, 0.5], ["As", "2g", 0, 0.5, 0.8621]], "relaxed_in": "r²SCAN", "starting_structure": "a calculated one from the Alexandria database"}, "values": {"sites": {"La": {"Vzz_1e21_V_per_m2": 1.34, "asymmetry": 0.29, "isotope": "139La", "quadrupole_coupling_size_MHz": 6.68, "highest_NQR_line_MHz": 1.42}, "Ni1": {"Vzz_1e21_V_per_m2": -4.43, "asymmetry": 0.0, "isotope": "61Ni", "quadrupole_coupling_size_MHz": 17.4, "highest_NQR_line_MHz": 8.68}, "Ni2": {"Vzz_1e21_V_per_m2": 0.8, "asymmetry": 0.16, "isotope": "61Ni", "quadrupole_coupling_size_MHz": 3.13, "highest_NQR_line_MHz": 1.57}, "Rh": {"Vzz_1e21_V_per_m2": -4.64, "asymmetry": 0.0}, "As1": {"Vzz_1e21_V_per_m2": -11.8, "asymmetry": 0.0, "Vzz_axis": "along c", "isotope": "75As", "quadrupole_coupling_size_MHz": 88.4, "highest_NQR_line_MHz": 44.2}, "As2": {"Vzz_1e21_V_per_m2": -11.4, "asymmetry": 0.0, "Vzz_axis": "along c", "isotope": "75As", "quadrupole_coupling_size_MHz": 85.5, "highest_NQR_line_MHz": 42.8}, "As3": {"Vzz_1e21_V_per_m2": -1.39, "asymmetry": 0.27, "Vzz_axis": "at right angles to c", "isotope": "75As", "quadrupole_coupling_size_MHz": 10.5, "highest_NQR_line_MHz": 5.3}}}, "ground_state": {"method": "r²SCAN", "program": "our DFT code", "energy_above_hull_meV_per_atom": 25, "magnetic_order": "ferromagnetic", "kind_of_order_is_decided_in_this_method": false}, "notes_on_the_results": {"notes": ["By Löwdin's projections, As1's p orbital along the axis of Vzz holds 1.33 electrons, and the two across it 1.16 each on average; As2's p orbital along the axis of Vzz holds 1.33 electrons, and the two across it 1.16 each on average; As3's p orbital along the axis of Vzz holds 1.24 electrons, and the two across it 1.27 each on average. These counts move charge from anions to cations, so they compare only between sites with like neighbours, and to about 0.03 electron. In our tests an imbalance of under 0.2 electron followed the gradient poorly.", "The gradient at Ni1 and Ni2 is less sure than the known error says. In our repeats of gradients over 0.3 × 10²¹ V/m² that passed our other checks, our DFT code's and VASP's sizes differed by over a quarter at 17 of 48 sites of Ni and 12 of 44 of Ir, against 4% of all others.", "At La, Ni1, Ni2 and Rh, a coarser mesh of k-points may change the gradient by up to a quarter, or by 0.04 × 10²¹ V/m² where it is small.", "The remaining notes are on the crystal's structure and ground state.", "The magnetic order is undecided, since the lowest states are too close to rank with confidence."]}, "run_times": {"this_property": ["Our DFT code, r²SCAN single point with electric field gradients, 2 runs (10 atoms, spin-polarised): 2.5 min (2,352 k-points) and 4.1 min (1,152 k-points) on 16 vCPUs.", "Our DFT code, r²SCAN single point (10 atoms, 512 k-points, spin-polarised): 53 s on 16 vCPUs (AMD EPYC).", "Together these used 2.0 vCPU-hours."]}}